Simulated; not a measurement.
{"formula": "Cu3NbS4", "space_group": "P-43m", "property": "relaxed structure and ground state", "method": {"name": "LDA", "program": "dft", "in_general": "The crystal is relaxed with density functional theory in a plane-wave PAW code, using LDA, the local density approximation, with spin. DFT starts from a learned potential's guess (PET-MAD or PET-OMat) where that lies near the starting structure, and from the starting structure too where the guess goes far. A few collinear magnetic orders are tried wherever a moment survives, and the relaxation keeps the starting symmetry unless such an order lowers it. All this is at 0 K, for perfectly ordered crystals, without zero-point energy, spin–orbit coupling, a Hubbard U or long-range dispersion forces.", "caveats": ["Its PAW files were made for PBE, and in tests two programs' LDA formation energies typically differed by 0.01 eV per atom, and by 0.02 in oxides."]}, "structure": {"cell": {"a": 5.349}, "sites": [["Cu", "3c", 0, 0.5, 0.5], ["Nb", "1b", 0.5, 0.5, 0.5], ["S", "4e", 0.2524, 0.2524, 0.2524]], "relaxed_in": "LDA", "starting_structure": "a measured one from the Crystallography Open Database", "before_relaxation": {"space_group": "P-43m", "cell": {"a": 5.5}, "sites": [["Cu", "3c", 0, 0.5, 0.5], ["Nb", "1b", 0.5, 0.5, 0.5], ["S", "4e", 0.2574, 0.2574, 0.2574]]}}, "values": {"volume_Å3_per_atom": 19.13, "density_g_per_cm3": 4.47, "formation_energy_eV_per_atom": -0.623, "band_gap_eV": 1.63, "least_direct_gap_eV": 2.09, "magnetic_order": "none"}, "measured": ["Measured at 294 K: a = 5.500 Å (Kars et al., Acta Crystallographica E, 2005; COD 2206580). The relaxed volume is 8.0% smaller. In the measured cell, the relaxed fractional coordinates put every atom within 0.05 Å of its measured place."], "notes_on_the_results": {"notes": ["Relaxed Cu₃NbS₄: space group P-43m, 8 atoms in the primitive cell, 19.13 Å³ per atom, 4.47 g/cm³", "Neighbours: Cu has 4 S at 2.31 Å and 2 Nb at 2.67 Å [CuS₄ tetrahedron]. Nb has 4 S at 2.29 Å and 6 Cu at 2.67 Å [NbS₄ tetrahedron]. S has 1 Nb at 2.29 Å and 3 Cu at 2.31 Å. The shortest Cu–Cu distance is 3.78 Å.", "Formation energy: −0.623 eV per atom, from fcc Cu (space group Fm-3m), bcc Nb (space group Im-3m) and orthorhombic S₈ (space group Fddd).", "Magnetism: no moments survive from a start with parallel spins.", "Band gap (LDA): 1.63 eV, indirect, from R to X. The least direct gap is 2.09 eV, at X."]}, "run_times": {"this_calculation": ["LDA single point, 2 runs (8 atoms): 6 s (54 k-points, spin-polarised) and 6 s (256 k-points) on 4 vCPUs (AMD EPYC).", "LDA relaxation (8 atoms, 54 k-points, 4 steps): 5 s on 4 vCPUs (AMD EPYC).", "LDA single point with band energies, 3 runs (8 atoms, 54 k-points): from 5 s (bands at 14 k-points) to 7 s (bands at 36 k-points) on 4 vCPUs (AMD EPYC), summing to 18 s.", "Together these used 2.3 vCPU-minutes."]}}